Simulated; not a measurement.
{"formula": "Er2CdS4", "space_group": "Fd-3m", "property": "the gap in a hybrid whose share of exact exchange follows the crystal's screening", "method": {"name": "a dielectric-dependent hybrid, starting from the crystal as relaxed in r²SCAN", "program": "dft", "run_in": "DD-r²SCANH", "in_general": "DD-r²SCANH is r²SCAN with a share 1/ε∞ of exact exchange at every range. Elements beyond Ni bring spin–orbit coupling, except beside some lanthanides. Zero-point motion, narrowing wide gaps by up to 1 eV, is omitted. Allowing for both, over 39 solids (Riemelmoser et al., 2026, Nat. Commun. 17, 8323) its mean error was 0.1 eV for gaps under 4.5 eV and 0.4 above. HSE06 rivals it only below 2 eV. The DFT code gives the permittivity and the levels, and our own scripts find the band edges among them.", "caveats": ["This hybrid has no fitted number, but its authors chose r²SCAN as its base by agreement with measured band gaps, and this crystal may have been among those compared.", "Our PAW files hold the 4f electrons of Er in the core, as those of a trivalent ion, so its 4f moments and levels are left out unless a method treats that shell by name."]}, "notes": ["The DFT code calculated the crystal as relaxed in r²SCAN, with no atom moved, in the dielectric-dependent hybrid DD-r²SCANH, which here is r²SCAN with 18.0% exact exchange at every range.", "That share is the inverse of the electronic permittivity, which by perturbation theory in r²SCAN is 5.56.", "The 4f electrons of Er are held in the core, so this is the gap between the other bands, and any 4f level inside it is missed. The hybrid's stated error wasn't measured on such crystals.", "The DFT code can't include spin–orbit coupling with that core."], "values": {"band_gap_by_DD-r²SCANH_in_eV": 2.65, "excess_of_the_least_direct_gap_over_the_band_gap_by_DD-r²SCANH_in_eV": 0, "electronic_permittivity_by_r²SCAN": 5.56}, "structure": {"origin_choice": 2, "cell": {"a": 11.155}, "sites": [["Er", "16c", 0, 0, 0], ["Cd", "8b", 0.375, 0.375, 0.375], ["S", "32e", 0.2425, 0.2425, 0.2425]], "relaxed_in": "r²SCAN", "starting_structure": "a measured one from the Crystallography Open Database"}, "notes_on_the_results": {"notes": ["Band gap in DD-r²SCANH, without spin–orbit coupling: 2.65 eV, direct, at Γ."]}, "run_times": {"this_calculation": ["r²SCAN DFPT permittivity and Born charges with their ground state (14 atoms, 4×4×4 k-mesh, 6×6×6 k-mesh for the field's response in a reduced basis): 63 s on 16 vCPUs (AMD EPYC).", "r²SCAN-based global hybrid single point with band energies (14 atoms, 3×3×3 k-mesh, bands at 1 k-point): 20 s on 16 vCPUs (AMD EPYC).", "Together these used 22 vCPU-minutes."]}}